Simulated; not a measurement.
{"formula": "BaCu2Si2O7", "space_group": "Pnma", "property": "band gap and magnetic moments under pressure", "method": {"name": "r²SCAN, from cells of slightly less and more volume with the shape and atoms relaxed, at 0 K", "program": "dft", "known_error": "In our tests of r²SCAN on nine mostly stiff crystals without moments, the gap's dE/d ln V was on average 1.0 eV from the measured one and its dE/dP 7 meV per GPa, though a soft crystal's error per GPa can be many times that, and those tests say nothing of a magnet's slopes."}, "notes": ["The remaining notes are on the crystal's structure and ground state.", "r²SCAN can choose the wrong magnetic order, or give one to a crystal that really has none."], "caution": "Some of these results are doubtful; see the notes after them.", "values": {"gap_slope_with_pressure_meV_per_GPa": 5.5, "gap_slope_with_log_volume_eV": -0.5, "least_direct_gap_slope_with_log_volume_eV": -0.39, "log_moment_slope_with_log_volume": 0.09, "hydrostatic_bulk_modulus_GPa": 90.0}, "structure": {"cell": {"a": 6.854, "b": 13.147, "c": 6.939}, "sites": [["Ba", "4c", 0.0108, 0.25, 0.0393], ["Cu", "8d", 0.2241, 0.5037, 0.7882], ["Si", "8d", 0.0002, 0.634, 0.4774], ["O", "4c", 0.4044, 0.25, 0.9894], ["O", "8d", 0.0729, 0.1162, 0.7412], ["O", "8d", 0.1695, 0.1332, 0.3596], ["O", "8d", 0.1818, 0.5575, 0.5294]], "relaxed_in": "r²SCAN", "starting_structure": "a measured one from the Crystallography Open Database"}, "ground_state": {"method": "r²SCAN", "program": "dft", "energy_above_hull_meV_per_atom": 6, "band_gap_eV": 1.81, "magnetic_order": "antiferromagnetic"}, "notes_on_the_results": {"notes": ["With 2% less and more volume (steps of 0.02 in ln V), and the shape and atoms relaxed, in the same magnetic order, the pressure changes by +1.94 and −1.66 GPa, which is a bulk modulus of 90.0 GPa. Each 1% of volume changes a by 0.64%, b by 0.18% and c by 0.18%.", "The r²SCAN gap changes by +9 meV when squeezed and by −10 meV when stretched, so dE/d ln V is −0.50 eV and dE/dP is 5.5 meV per GPa.", "The least direct gap changes by +7 meV when squeezed and by −8 meV when stretched, so its dE/d ln V is −0.39 eV and its dE/dP is 4.3 meV per GPa.", "The integral of the spin density's size, which is 0.16 μB per atom, changes by −0.20% when squeezed and by +0.17% when stretched, so d ln m/d ln V is 0.09.", "A slope of under 1 eV in the volume is within the method's error, so even its sign is unsure.", "The remaining notes are on the crystal's structure and ground state.", "Without a U, the gap in r²SCAN of a compound with moments on an open d shell can be several times too narrow."]}, "run_times": {"this_property": ["r²SCAN relaxation in a fixed cell, 6 runs (48 atoms, 64 k-points, spin-polarised): from 1.9 min (2 steps) to 4.7 min (6 steps) on 16 vCPUs (AMD EPYC), summing to 20 min.", "r²SCAN single point with band energies, 3 runs (48 atoms, 64 k-points, bands at 34 k-points, spin-polarised): 1.7 to 1.8 min each on 16 vCPUs (AMD EPYC), summing to 5.3 min.", "Together these used 6.6 vCPU-hours."]}}